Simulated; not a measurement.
{"formula": "Rb4Np3PuSe8", "space_group": "R-3m", "property": "electric field gradients and quadrupole couplings", "method": {"name": "r²SCAN+rVV10", "program": "dft", "known_error": "In our tests on 74 crystals, none a known magnet or with a U, 83 quadrupole couplings lay typically 10% from the measured ones, but small ones can be far off, and in four salts with nearly degenerate d orbitals Fe's Mössbauer splittings were mostly 1.6 to 3 times too large."}, "notes": ["The gradients are for atoms at rest. Vzz is the tensor's principal value of largest size. A coupling is the size of eQVzz/h, for the isotope's tabulated quadrupole moment Q (Stone, IAEA, INDC(NDS)-0833, 2021). A site's number counts its element's sites in the structure's order.", "Spin–orbit coupling is left out, which can move the gradients at and beside Np and Pu. In our tests it moved some heavy elements' by next to nothing, and Bi's in Bi₂Se₃ by over half.", "The remaining notes are on the crystal's structure and ground state.", "A partly filled 5f shell has several states in r²SCAN, and a calculation can end in one that is up to 0.1 eV per atom above the lowest, with another gap and another ranking of the magnetic orders.", "The ground state's moments on neptunium and plutonium are the spins alone, without the orbital moments that spin–orbit coupling brings. The real moments on neptunium and plutonium, and their order, may be quite different, or they may vanish.", "r²SCAN puts the filled 5f levels of neptunium and plutonium too high and the empty ones too low, so the real gap may be much wider than r²SCAN's.", "r²SCAN+rVV10 can choose the wrong magnetic order, or give one to a crystal that really has none."], "caution": "Some of these results are doubtful; see the notes after them.", "structure": {"cell": {"a": 8.653, "c": 23.642}, "sites": [["Rb", "3a", 0, 0, 0], ["Rb", "9e", 0.5, 0, 0], ["Np", "9d", 0.5, 0, 0.5], ["Pu", "3b", 0, 0, 0.5], ["Se", "6c", 0, 0, 0.234], ["Se", "18h", 0.1668, 0.8332, 0.0998]], "relaxed_in": "r²SCAN+rVV10", "starting_structure": "a calculated one from the Alexandria database"}, "values": {"sites": {"Rb1": {"Vzz_1e21_V_per_m2": -4.55, "asymmetry": 0.01, "Vzz_axis": "along c", "isotope": "87Rb", "quadrupole_coupling_size_MHz": 14.7, "highest_NQR_line_MHz": 7.34}, "Rb2": {"Vzz_1e21_V_per_m2": -4.53, "asymmetry": 0.0, "Vzz_axis": "along c", "isotope": "87Rb", "quadrupole_coupling_size_MHz": 14.6, "highest_NQR_line_MHz": 7.32}, "Np": {"Vzz_1e21_V_per_m2": null}, "Pu": {"Vzz_1e21_V_per_m2": null}, "Se1": {"Vzz_1e21_V_per_m2": -0.51, "asymmetry": 0.81}, "Se2": {"Vzz_1e21_V_per_m2": -0.92, "asymmetry": 0.8}}}, "ground_state": {"method": "r²SCAN+rVV10", "program": "dft", "energy_above_hull_meV_per_atom": 0, "magnetic_order": "ferromagnetic", "kind_of_order_is_decided_in_this_method": false}, "notes_on_the_results": {"notes": ["In 10²¹ V/m², Vzz comes out as +10.6 (asymmetry 0.24) at Np and +13.0 (asymmetry 0.11) at Pu. That isn't given as a value, since the f shell may be partly filled, and this calculation can't be relied on for which of its orbitals are filled.", "The gradients are those of the magnetic state, whose order, uneven filling of the orbitals or slight distortion can give a site a gradient or an asymmetry that the structure's symmetry forbids. Where it makes a site's atoms differ, the largest is given. Vzz runs from +10.2 to +10.6 at Np and from −0.92 to +0.56 at Se2. An NQR line leaves out the hyperfine field of that order, which would split it.", "Where the asymmetry is near 1, Vzz's sign and axis say little.", "The remaining notes are on the crystal's structure and ground state.", "A distortion to a lower symmetry strains the crystal by up to 0.2%, which is averaged out in the structure that is given."]}, "run_times": {"this_property": ["r²SCAN+rVV10 single point with electric field gradients (16 atoms, 108 k-points, spin-polarised): 7.0 min on 16 vCPUs (Intel Xeon)."]}}